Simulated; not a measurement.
{"formula": "Na3CeNp2N6", "space_group": "C2/m", "property": "relaxed structure and formation energy", "method": {"name": "r²SCAN", "program": "dft", "known_error": "On compounds of Pa to Cm in our tests, with or without rVV10, it missed over 50 measured formation enthalpies by 0.07 to 0.08 eV per atom and 147 volumes by 2.2% on average. Its competing phases and elements may have used any of our builds."}, "notes": ["A learned potential took the relaxation's first steps, and DFT finished it. No distortion of lower symmetry was looked for, except any that an order of spins or orbitals brings, so the crystal may be unstable against one.", "In our tests the cohesive energies of Th to Cm missed by up to 1 eV per atom.", "The states at the Fermi level are averaged over about 0.1 eV.", "A label such as Na1 counts that element's sites, in the structure's order.", "The formation energy is relative to bcc Na, fcc Ce, α-Np and N₂ molecules.", "Our list of phases has no other structure of this formula, so none was compared.", "r²SCAN leaves the 4f electron of trivalent Ce at the Fermi level, which can make an insulator a metal. A partly filled 4f shell has several states in r²SCAN, and a calculation can end in one that is up to 0.1 eV per atom above the lowest.", "A partly filled 5f shell has several states in r²SCAN, and a calculation can end in one that is up to 0.1 eV per atom above the lowest, with another gap and another ranking of the magnetic orders. In our tests, r²SCAN's volumes for metals with moments on uranium, plutonium or americium ran from 6% too small to 15% too large.", "The moments on neptunium are the spins alone, without the orbital moment, which opposes the spin and is usually as large or larger. The real moments on neptunium, and their order, may be quite different, and in many such metals they vanish.", "Neptunium has no stable isotope, so this crystal is radioactive.", "DFT can miss strong correlation in the 5f bands of neptunium, so the real states at the Fermi level may be quite different.", "r²SCAN can give a metal moments that are too large, or that the real one lacks, and can choose the wrong order."], "structure": {"cell": {"a": 14.776, "b": 3.573, "c": 7.006, "beta": 102.83}, "sites": [["Na", "2a", 0, 0, 0], ["Na", "4i", 0.329, 0, 0.6608], ["Ce", "2c", 0, 0, 0.5], ["Np", "4i", 0.3315, 0, 0.1674], ["N", "4i", 0.1559, 0, 0.6228], ["N", "4i", 0.1891, 0, 0.0609], ["N", "4i", 0.4722, 0, 0.2584]], "relaxed_in": "r²SCAN", "before_relaxation": {"source": "a calculated one from the Alexandria database", "space_group": "C2/m", "cell": {"a": 15.053, "b": 3.547, "c": 6.998, "beta": 102.83}, "sites": [["Na", "2a", 0, 0, 0], ["Na", "4i", 0.3298, 0, 0.6632], ["Ce", "2c", 0, 0, 0.5], ["Np", "4i", 0.3317, 0, 0.1671], ["N", "4i", 0.1577, 0, 0.6296], ["N", "4i", 0.1872, 0, 0.0517], ["N", "4i", 0.4734, 0, 0.2629]]}}, "values": {"formation_energy_eV_per_atom": -1.119, "energy_above_hull_meV_per_atom": 6, "cohesive_energy_eV_per_atom": 4.84, "band_gap_eV": 0.0, "states_at_fermi_level_per_eV_per_atom": 0.09, "unenhanced_sommerfeld_coefficient_mJ_per_K2_per_mol_of_atoms": 0.2, "density_g_per_cm3": 7.07, "volume_Å3_per_atom": 15.03, "magnetic_order": "antiferromagnetic", "kind_of_order_is_decided_in_this_method": true, "net_moment_μB_per_formula_unit": 0.0, "formation_energy_with_spin_orbit_eV_per_atom": -1.15, "band_gap_with_spin_orbit_eV": 0.0, "states_at_fermi_level_with_spin_orbit_per_eV_per_atom": 0.1, "dimensions_of_bonding": 3, "is_polar": false, "nearest_neighbours_Å": {"Np–N": 2.04, "Ce–N": 2.27, "Na–N": 2.51}, "neighbours": {"Na1": "6 N (4 at 2.64 and 2 at 2.73 Å) [NaN₆ octahedron, angles 78 to 102°]", "Na2": "6 N at 2.51 to 2.87 Å [NaN₆ octahedron, uneven bonds, angles 79 to 100°]", "Ce": "6 N (2 at 2.27 and 4 at 2.43 Å), 6 Na (4 at 3.48 and 2 at 3.50 Å), 4 Np at 3.50 Å and 2 Ce at 3.57 Å [CeN₆ octahedron, angles 75 to 105°]", "Np": "6 N at 2.04 to 2.37 Å, 6 Na (2 at 3.40, 3 at 3.47 and 1 at 3.54 Å), 4 Np (2 at 3.46 and 2 at 3.57 Å) and 2 Ce at 3.50 Å [NpN₆ octahedron, uneven bonds, angles 78 to 102°]", "N1": "1 Ce at 2.27 Å, 2 Np at 2.29 Å and 3 Na (1 at 2.51 and 2 at 2.72 Å)", "N2": "3 Np (1 at 2.07 and 2 at 2.37 Å) and 3 Na (2 at 2.70 and 1 at 2.73 Å)", "N3": "1 Np at 2.04 Å, 2 Ce at 2.43 Å and 3 Na (2 at 2.64 and 1 at 2.87 Å)"}, "shortest_distances_of_other_pairs_Å": {"Na–Na": 3.37}, "lowest_mixture_of_other_formulas": [{"formula": "Na2CeNpN4", "space_group": "P2/m", "share_of_atoms": 0.667, "formation_energy_eV_per_atom": -1.109, "structure_is_from": "Alexandria"}, {"formula": "NaNpN2", "space_group": "C2/m", "share_of_atoms": 0.333, "formation_energy_eV_per_atom": -1.157, "structure_is_from": "OQMD"}], "energy_above_that_mixture_meV_per_atom": 6}, "notes_on_the_results": {"notes": ["The values with spin–orbit coupling rest on a further run, with no atom moved and the spins started along c. All the others leave it out. With Pa to Cm we haven't tested the coupling's effect on the formation energy against measurement, and it can differ much between functionals and between programs. The coupling's change in the states at the Fermi level is only rough, above all near a band's edge, since its tetrahedra aren't corrected for the bands' curvature.", "The hull is built from a list of measured and predicted phases of these elements, in the same method. Most of those were relaxed by a learned potential and then loosely by DFT, which in a few left the potential's cell as it was. Where a further search of such a phase's structure and magnetic order ended lower and lowers the hull, that result counts.", "Through its 6 N, Na1 shares edges with 6 Na, 2 Ce and 4 Np, and corners with 4 Ce and 2 Np. Through its 6 N, Na2 shares edges with 6 Na, 2 Ce and 4 Np, and corners with 1 Ce and 5 Np. Through its 6 N, Ce shares edges with 6 Na, 2 Ce and 4 Np, and corners with 6 Na. Through its 6 N, Np shares edges with 6 Na, 2 Ce and 4 Np, and corners with 6 Na.", "The relaxed crystal is itself among the listed phases, one from Alexandria."]}, "run_times": {"relaxation_and_ground_state": ["The learned potential PET-OMat, first guess at the structure, which DFT may not use (12 atoms): 9 s on 4 vCPUs (AMD EPYC).", "r²SCAN single point, 2 runs (12 atoms): 47 s (200 k-points, light settings) and 81 s (60 k-points, spin-polarised) on 4 vCPUs (Intel Xeon).", "r²SCAN single point, 28 runs (spin-polarised): from 27 s (24 atoms, 96 k-points, light settings) to 5.0 min (24 atoms, 294 k-points) on 16 vCPUs, summing to 47 min.", "r²SCAN relaxation (12 atoms, 240 k-points, spin-polarised, 12 steps): 5.8 min on 16 vCPUs (Intel Xeon).", "r²SCAN single point with band energies (24 atoms, 294 k-points, bands at 192 k-points, spin-polarised): 8.2 min on 16 vCPUs (Intel Xeon).", "r²SCAN single point with density of states (24 atoms, 56 k-points, 448-point k-mesh for the density of states, spin-polarised): 2.0 min on 16 vCPUs (Intel Xeon).", "r²SCAN+SOC single point with density of states (24 atoms, 56 k-points, 448-point k-mesh for the density of states): 22 min on 16 vCPUs (Intel Xeon).", "Together these used 23 vCPU-hours."]}}